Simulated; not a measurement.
{"formula": "Au3SbS3", "space_group": "R3c", "property": "point defect", "of": {"defect": "interstitial H"}, "method": {"name": "DD-RSH-CAM supercell at one k-point, with the atoms held where r²SCAN left them after a search in PBEsol, and corrected for its size", "program": "VASP 6.6.1, with our DFT code for the band gap and the permittivities, and pydefect 0.10.1 for the correction"}, "notes": ["Charges from +3 to −1 were calculated, in a supercell of 56 atoms whose images lie 11.0 Å apart. There, at one mean-value k-point, away from Γ, VASP relaxed 16 defect structures with PBEsol, and then, with r²SCAN, the best at each charge that the defect held. A relaxation stops, often at its first step in the second functional, once it is predicted to gain under 4 meV more in the first or 8 meV in the second, and that gain is counted. One that runs out of steps may have up to 50 meV left. The size correction (after Kumagai and Oba) uses a static permittivity of 11.7 to 12.6 by axis.", "Only its likeliest places were calculated, so a lower one may have been missed. Only the nearest neighbours are listed, so longer bonds may be left out.", "The remaining notes are on the crystal's structure and ground state.", "The gap in r²SCAN is typically 20 to 30% too narrow, by our tests."], "caution": "Some of these results are doubtful; see the notes after them.", "values": {"host_band_gap_eV": 2.09, "stable_charges": [1, 0, -1], "transition_levels": [{"charges": "+1/0", "above_valence_band_eV": 1.52, "below_conduction_band_eV": 0.57}, {"charges": "0/-1", "above_valence_band_eV": 1.84, "below_conduction_band_eV": 0.24}]}, "structure": {"cell": {"a": 10.952, "c": 9.267}, "sites": [["Au", "18b", 0.0628, 0.281, 0], ["Sb", "6a", 0, 0, 0.3147], ["S", "18b", 0.2102, 0.4445, 0.831]], "relaxed_in": "r²SCAN", "starting_structure": "a guess, made by putting other elements into another crystal's structure, and relaxing or resizing it with learned potentials"}, "ground_state": {"method": "r²SCAN", "program": "our DFT code", "energy_above_hull_meV_per_atom": 3, "magnetic_order": "none"}, "notes_on_the_results": {"notes": ["VASP then ran DD-RSH-CAM on three of the defect's structures and on the perfect cell, with the atoms held. Those are the states that were stable in r²SCAN or might become so, and the hybrid hasn't tested any other charge. The valence-band top is the perfect cell's highest level, moved by r²SCAN's step from its k-point to the true top, and the gap of 2.1 eV is DD-RSH-CAM's by our DFT code. These values leave out spin–orbit coupling, which narrows the ground state's gap by 0.09 eV. DD-RSH-CAM's share of exact exchange falls from 100% at short range to 10% at long range, which is the inverse of the crystal's electronic permittivity, and is half way between at 0.4 Å. Where a band edge is made of d levels whose shell isn't full, DD-RSH-CAM's gap can be far too wide: by 1 to 3 eV in the monoxides from MnO to NiO (Liu et al., 2020, J. Phys.: Condens. Matter 32, 015502). In our tests it is 0.7 eV too wide in TiO₂, whose shell is empty, and in LiCoO₂, whose cobalt has no moment, it is 6.5 eV where HSE06 gives 4.2.", "As the Fermi level rises through the gap, the defect's charge goes from +1 to 0, then −1. (+1/0) lies 1.52 eV above the valence-band top and 0.57 eV below the conduction-band bottom. (0/−1) lies 1.84 eV above the valence-band top and 0.24 eV below the conduction-band bottom.", "Counting from the valence-band top, the study from r²SCAN's energies, in HSE06's gap of 2.0 eV, has (+1/0) at 1.46 eV; (0/−1) at 1.63 eV. That puts (+1/0) 0.55 eV and (0/−1) 0.38 eV below HSE06's conduction-band bottom.", "At a charge of +1, it has 1 S at 1.37 Å. At a charge of 0, with one unpaired electron and 59% of the atoms' spin on one Sb and one Au, it has 1 S at 1.37 Å. At a charge of −1, it has 1 Sb at 1.83 Å and 1 Au at 1.88 Å.", "At a charge of −1, DD-RSH-CAM leaves a force of 1.1 eV/Å, net of any in the perfect cell, on an atom, so that state might gain up to some tenths of an eV by relaxing.", "The remaining notes are on the crystal's structure and ground state.", "Learned potentials relaxed some other structures of this formula and put them higher, and DFT didn't calculate them, so one may still be lower."], "on_the_method": {"known_error": "This sort of defect wasn't checked systematically, but donors' levels deeper than 0.1 eV were 0.4 eV from measured ones on average, and anion vacancies' 0.2 eV."}}, "run_times": {"this_property": ["Our DFT code, r²SCAN DFPT permittivity and Born charges with their ground state (14 atoms, 54 k-points, further k-points of its own for the field's response): 35 s on 16 vCPUs (AMD EPYC).", "Our DFT code, RPA@r²SCAN dielectric matrix at one q-point with its ground state (14 atoms, 4 k-points, 1,339 empty bands, 150 eV screening cutoff): 41 s on 16 vCPUs (Intel Xeon).", "Our DFT code, DD-RSH-CAM single point (14 atoms, 54 k-points): 1.8 min on 16 vCPUs (Intel Xeon).", "Our DFT code, DD-RSH-CAM's screened stand-in single point with band energies (14 atoms, 54 k-points, bands at 4 k-points): 3.5 min on 16 vCPUs (Intel Xeon).", "Our DFT code, r²SCAN single point (14 atoms, 54 k-points): 14 s on 4 vCPUs (Intel Xeon).", "Our DFT code, HSE06 single point with band energies (14 atoms, 54 k-points, bands at 4 k-points): 2.9 min on 16 vCPUs (Intel Xeon).", "Our DFT code, r²SCAN single point with band energies (14 atoms, 4×4×4 k-mesh, bands at 4 k-points): 12 s on 4 vCPUs (Intel Xeon).", "Our DFT code, r²SCAN DFPT Γ-point phonons, permittivity and Born charges with their ground state (14 atoms, 54 k-points, further k-points of its own for the field's response): 61 s on 16 vCPUs (AMD EPYC).", "pydefect, finite-size charge corrections, 18 runs: 2 to 3 s each on 4 vCPUs (AMD EPYC), summing to 46 s.", "Its runs, timed or not, include those on the perfect crystal, and the semilocal search for the defect's structures."]}}